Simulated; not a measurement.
{"formula": "YCr6Ge6", "space_group": "Amm2", "property": "phonon-limited electrical resistivity", "method": {"name": "An attempt at harmonic phonons and their coupling to the electrons by linear response in r²SCAN, without spin–orbit coupling, and then at the Boltzmann equation, whose result our own script scales to the converged plasma energy", "program": "dft", "known_error": "In our tests it gave 0.35 to 1.6 times the measured resistivities of 37 compounds, and typically 0.85 times."}, "notes": ["Spin fluctuations are left out, and if they are strong here they would add to the resistivity.", "The remaining notes are on the crystal's structure and ground state.", "r²SCAN can give a metal moments that are too large, or that the real one lacks, and can choose the wrong order.", "r²SCAN's large moments on Cr made several metals' volumes over 5% too large in our tests."], "caution": "Some of these results are doubtful; see the notes after them.", "structure": {"cell": {"a": 8.286, "b": 9.376, "c": 5.295}, "sites": [["Y", "2a", 0, 0, 0], ["Cr", "4c", 0.253, 0, 0.4798], ["Cr", "8f", 0.2508, 0.2437, 0.2621], ["Ge", "4c", 0.3473, 0, 0.9801], ["Ge", "4d", 0, 0.1619, 0.5073], ["Ge", "4e", 0.5, 0.1647, 0.5145]], "relaxed_in": "r²SCAN", "starting_structure": "a calculated one from the Materials Project"}, "values": {"resistivity_300K_microohm_cm": null}, "ground_state": {"method": "r²SCAN", "program": "dft", "energy_above_hull_meV_per_atom": 0, "magnetic_order": "antiferromagnetic"}, "notes_on_the_results": {"notes": ["No value is given. The ground state has moments, which a run in PBEsol didn't keep, and this calculation is of the crystal without them.", "The run's numbers follow all the same. They may be far off.", "The DFT code relaxed the crystal again in r²SCAN, where its volume is 10.5% smaller, its cell's proportions change by 6%, its atoms move by up to 0.11 Å and its space group becomes P6/mmm. Linear response gave its harmonic phonons and their coupling to the electrons, on a mesh that stands for a supercell 15 Å wide. The electrons' smearing of 0.4 eV, with which the phonons were calculated, can hide a weak charge-density wave. For the sums over the Fermi surface, the phonons and their coupling were interpolated onto a much denser mesh.", "By the Boltzmann equation, phonons give a perfect crystal 29.1 μΩ cm at 300 K, as the inverse of its mean conductivity. It is 40.5 in the plane of a and b, and 18.6 along c.", "Carriers, in r²SCAN: a plasma energy of 3.78 eV, 0.62 states per eV per atom at the Fermi level, and a root mean square speed of 0.35 × 10⁶ m/s. The plasma energy is a root mean square over directions. It is 3.24 in the plane of a and b, and 4.68 along c.", "Scattering: λ = 0.41, and λ_tr = 0.39 with each collision counted by how much it turns the current. Half of λ_tr comes from phonons under 25.4 meV. The lifetime, by Drude's formula, is 11.8 fs.", "In μΩ cm, the resistivity is 1207 λ_tr over the square of the plasma energy in eV, times 0.92 for how fully 300 K excites the phonons, and times 0.97 for the rest: the current favours the states that scatter least, and the bands change within kT of the Fermi level. With only the temperature and the phonons' excitation changed, as in Ziman's formula, it rises by 0.390% per K at 300 K, and falls to 2.89 μΩ cm at 77 K, where that formula errs high. Half of the resistivity at 77 K comes from phonons under 20.7 meV.", "The mean free path, weighted by the current, is 4.89 nm. A square wire 8 nm wide along c, the best of three directions at right angles, would have 24.6 μΩ cm, if its walls scatter every electron diffusely. Wires in other directions may differ: in our two tests on cubic metals, they gave up to 7% more in NiAl, and about twice as much in ReO₃.", "By Drude's formula, the resistivity is scaled from the plasma energy on the Fermi surface's mesh to the converged one. The mean free path isn't scaled, and its change with the mesh isn't given. With an eighth of the points on the mesh for the Fermi surface, the resistivity comes out within 1%, and the wire's differs by 1%. The full mesh's density of states is within 3% of the converged one. The phonons' own mesh wasn't refined. At q = (0.5, 0, 0) and q = (0.5, 0, 0.5) in the reciprocal axes of the cell that it relaxes to, in another space group, where a distortion would double the primitive cell, the phonons are merely interpolated, so an instability there could be missed.", "The remaining notes are on the crystal's structure and ground state.", "The crystal's relaxation began in space group P6/mmm with 13 atoms in the primitive cell, and didn't keep that symmetry.", "A non-collinear magnetic order, of which none was calculated, is likely to be lower."]}, "run_times": {"this_property": ["r²SCAN single point (13 atoms, 48 k-points): 13 s on 4 vCPUs (AMD EPYC).", "r²SCAN relaxation, 3 runs (13 atoms): from 13 s (240 k-points, 3 steps) to 23 s (500 k-points, 3 steps) on 16 vCPUs (AMD EPYC), summing to 52 s.", "r²SCAN DFPT electron–phonon coupling with its ground state, Boltzmann resistivity and Eliashberg equations (13 atoms, 144 k-points, 18-point q-mesh, 3,888-point fine k- and q-mesh): 16 min on 60 vCPUs (Intel Xeon).", "Together these used 17 vCPU-hours."]}}